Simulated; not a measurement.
{"formula": "BaV2TeO8", "space_group": "P2_1/c", "property": "point defect", "of": {"defect": "interstitial H"}, "method": {"name": "HSE06 supercell at one k-point, with the atoms held where r²SCAN left them after a search in PBEsol, and corrected for its size", "program": "VASP 6.6.1, with our DFT code for the band gap and the permittivities, and pydefect 0.10.1 for the correction"}, "notes": ["Charges from +1 to −3 were calculated, in a supercell of 96 atoms whose images lie 11.2 Å apart. There, at one mean-value k-point, away from Γ, VASP relaxed 17 defect structures with PBEsol, and then, with r²SCAN, the best at each charge that the defect held. A relaxation stops, often at its first step in the second functional, once it is predicted to gain under 4 meV more in the first or 8 meV in the second, and that gain is counted. One that runs out of steps may have up to 50 meV left. The size correction (after Kumagai and Oba) uses a static permittivity of 8 to 21 by axis.", "Only its likeliest places were calculated, so a lower one may have been missed. Only the nearest neighbours are listed, so longer bonds may be left out.", "In such a compound of V, HSE06's gap may be too wide as well as too narrow, and the levels' depths err with it.", "The remaining notes are on the crystal's structure and ground state.", "In our tests on thirteen oxides of pentavalent V, the gap in r²SCAN was from 13% narrower than the measured one to 30% wider, and more often wider."], "caution": "Some of these results are doubtful; see the notes after them.", "structure": {"cell": {"a": 9.675, "b": 5.625, "c": 14.302, "beta": 111.8}, "sites": [["Ba", "4e", 0.2533, 0.1867, 0.161], ["V", "4e", 0.0185, 0.1508, 0.3649], ["V", "4e", 0.494, 0.1595, 0.4124], ["Te", "4e", 0.2161, 0.6666, 0.4079], ["O", "4e", 0.0674, 0.1277, 0.2662], ["O", "4e", 0.0749, 0.6202, 0.937], ["O", "4e", 0.1043, 0.0994, 0.941], ["O", "4e", 0.1638, 0.6712, 0.1733], ["O", "4e", 0.3457, 0.6126, 0.5439], ["O", "4e", 0.3626, 0.1372, 0.8595], ["O", "4e", 0.3737, 0.543, 0.9543], ["O", "4e", 0.487, -0.0103, 0.6807]], "relaxed_in": "r²SCAN", "starting_structure": "a measured one from the Crystallography Open Database"}, "values": {"host_band_gap_eV": 3.88, "stable_charges": null, "transition_levels": [{"charges": "+1/0", "above_valence_band_eV": 1.53, "below_conduction_band_eV": 2.35}]}, "ground_state": {"method": "r²SCAN", "program": "our DFT code", "energy_above_hull_meV_per_atom": 3, "magnetic_order": "none"}, "notes_on_the_results": {"notes": ["VASP then ran HSE06 on five of the defect's structures and on the perfect cell, with the atoms held. Those are the states that were stable in r²SCAN or might become so, and the hybrid hasn't tested any other charge. The valence-band top is the perfect cell's highest level, moved by r²SCAN's step from its k-point to the true top, and the gap of 3.9 eV is HSE06's by our DFT code. These values leave out spin–orbit coupling, which hardly changes the ground state's gap.", "The study in r²SCAN has these doubts. The closed shell at a charge of −1 came out unstable beside a stable open one, from whose structure it wasn't started. So a lower form or spin of it may have been missed, and its energy and levels aren't settled. A charge more negative than −1 would be unusual for this defect, and isn't counted. Its last electrons may be trapped on the host's atoms beside it. Whether a charge more negative than −1 is stable isn't known, since that turns on an energy that this method can't give. The hybrid ran only on its structures, so a level beside a charge of −1 and −3 isn't settled here either.", "As the Fermi level rises through the gap, the defect's charge seems to go from +1 to 0, then −3. (+1/0) lies 1.53 eV above the valence-band top and 2.35 eV below the conduction-band bottom. (0/−3) isn't settled, and came out 3.58 eV above the valence-band top and 0.30 eV below the conduction-band bottom. It takes more than one electron at once (negative U), and there the charge −1 lies 1.49 eV higher and −2 lies 0.42 eV higher.", "Counting from the valence-band top, the study from r²SCAN's energies, in the same gap, has (+1/0) at 1.94 eV; (0/−3) at 3.33 eV. Not all of that study's levels are settled.", "At a charge of +1, it has 1 O at 1.00 Å. At a charge of 0, with one unpaired electron and 88% of the atoms' spin on one V, it has 1 O at 0.98 Å. At a charge of −3, it has 1 Te at 1.70 Å, and one O atom has moved 0.8 Å away from it.", "At a charge of −3, HSE06 leaves a force of 1.1 eV/Å, net of any in the perfect cell, on an atom, so that state might gain up to some tenths of an eV by relaxing."], "on_the_method": {"known_error": "This sort of defect wasn't checked systematically, but donors' levels deeper than 0.1 eV were 0.3 eV from measured ones on average, and anion vacancies' 0.5 eV."}}, "run_times": {"this_property": ["Our DFT code, r²SCAN single point (48 atoms, 12 k-points): 24 s on 4 vCPUs (AMD EPYC).", "Our DFT code, HSE06 single point with band energies (48 atoms, 12 k-points, bands at 1 k-point): 4.2 min on 32 vCPUs (AMD EPYC).", "Our DFT code, r²SCAN single point with band energies (48 atoms, 30 k-points, bands at 4 k-points): 15 s on 16 vCPUs (AMD EPYC).", "Our DFT code, r²SCAN DFPT Γ-point phonons, permittivity and Born charges with their ground state (48 atoms, 24 k-points, further k-points of its own for the field's response): 4.9 min on 16 vCPUs (AMD EPYC).", "pydefect, finite-size charge corrections, 23 runs: 2 to 4 s each on 4 vCPUs, summing to 55 s.", "Its runs, timed or not, include those on the perfect crystal, and the semilocal search for the defect's structures."]}}